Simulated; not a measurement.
{"material": "amorphous SiO₂/largely crystalline HfO₂ with an oxide layer of 75% Ho and 25% Ti", "family": "dipole layers between amorphous silica and largely crystalline hafnia", "design": {"dopant": "Ti", "codopant": "Ho", "share": 75}, "added_cations_1e14_per_cm2": {"Ho": 5.44, "Ti": 1.81}, "method": "Learned potentials made this structure. NEP89 quenched the two films, and PET-MAD relaxed them, and then, with every mass set to 25 u, melted the middle of the stack at 5000 K, held it at 3200 K for 4.5 ps, cooled it to 1400 K in 9 ps and then to 100 K, and relaxed it. r²SCAN in our DFT code at 500 eV (PAW, Γ point, dipole correction) then relaxed it for up to 12 steps, towards 0.12 eV/Å. Atoms tagged 0 stayed where the potentials put them, and those tagged 2 moved as one body. The undoped stacks' and crystalline oxides' values were calculated beforehand in our DFT code, with the same PAW files. A threshold shift is the vacuum step of a blank, which is the same stack with a layer of HfO₂, less this stack's. The learned potential is poor for open 4f shells, so it melted Y in place of Ho, and only the DFT relaxation tells the two apart. There Ho is trivalent, with its 4f electrons held in the core, so their levels are left out of the gap.", "check_against_measurements": "This method missed its check: for six elements, differences between mean shifts were 0.32 V off, where 0.25 was allowed and predicting no change gives 0.44. That supports a large change's direction, and not its size. The other quantities are unchecked. No measured shift was compared for Ho. Measured with Ti alone, in other stacks: about +0.25 V for 1 nm of its oxide (Maeng et al., Applied Physics Letters 96, 082905, 2010).", "limits": "There is no silicon channel, gate metal or fixed charge, and the layer was put at the interface by hand. The potentials have no explicit long-range electrostatics. PET-MAD's energies favour large dipoles more than r²SCAN's do, so it probably exaggerates differences between layers. The slab's free faces can set its gap. The melt's height is fixed by an assumed volume for each oxide, which the added thickness mostly repeats.", "note": "This is one small glass. Its step scatters from glass to glass by 0.6 to 1.2 V, depending on the layer, so only the mean of many is a prediction. A state's shares are as our DFT code divides it among the atoms, and another division would give other shares.", "caution": "Some of these results are doubtful; see the notes after them.", "zero_of_the_shifts": "The blank only adds HfO₂ to HfO₂, which should shift nothing, yet its vacuum step lies 0.26 ± 0.05 V from that of the stack with no layer, for an unknown cause. So the zero of these shifts is unsure by about that much, and those from the blank were mostly more negative than the measured ones. This layer's mean shift is negative from the blank and positive from the stack with no layer, so the calculation doesn't show which way it moves a threshold.", "threshold_shift_of_all_cells_V": {"mean": -0.199, "standard_error": 0.074, "cells": 127, "mean_from_the_stack_with_no_layer": 0.061}, "r2SCAN": {"vacuum_step_hafnia_less_silica_eV": -1.169, "slab_gap_eV": 3.598, "highest_filled_state_shares": {"O": 0.95, "Si": 0.01, "Hf": 0.03, "Ti": 0.0, "Ho": 0.02}, "lowest_empty_state_shares": {"O": 0.25, "Si": 0.0, "Hf": 0.05, "Ti": 0.68, "Ho": 0.03}, "threshold_shift_V": -0.454, "largest_force_left_eV_per_angstrom": 0.089, "dopants": {"Ho": {"effective_coordination_number": 5.18, "oxygen_bond_angstrom": 2.254, "share_of_its_oxygens_on_Si": 0.21, "share_of_its_oxygens_on_Hf": 0.76}, "Ti": {"effective_coordination_number": 3.8, "oxygen_bond_angstrom": 1.824, "share_of_its_oxygens_on_Si": 0.25, "share_of_its_oxygens_on_Hf": 0.62}}, "Si_O_Si_bridges": 45, "oxygens_on_one_Si": 6, "O_O_bonds": 0}, "structure_from_the_learned_potentials": {"cell_angstrom": [10.5, 10.5, 29.0], "elements": "O Si O Si O O O Si Si Si Si O O O O O O O Si O O O O O O O O Si Si O O O Si Si Si Si O O O O O Si O Si Si O O Si O O O Si Si Si O O Si O O O O O O O O O O Si Si O O Si O O O O Hf O Hf O Hf O O O O O O O Hf O O O O Hf O Hf Hf Hf Hf Hf O O O O O O O O Hf Hf O O O O O O O O Hf Hf O O Hf O Hf O O Hf O Hf O Hf O O Hf O Hf O Hf Hf O Hf O O Ti O Ho Ho O O Ho Ho O O O O Ti O O O O Ho Ho O O", "tags": "111000110111011110001100110111010010110011110001111000000001000001000001122112111111121221121221221122221211112111222112122222222112112122121122111111111111111111111", "positions_angstrom": [[8.365, 4.03, 11.718], [2.86, 1.851, 12.578], [7.114, 2.262, 10.149], [8.991, 2.382, 6.338], [5.299, 9.043, 7.237], [9.316, 6.219, 5.252], [1.439, 1.323, 13.178], [10.277, 0.898, 10.502], [4.609, 7.704, 7.82], [2.005, 4.603, 11.509], [7.028, 3.068, 11.545], [1.206, 0.232, 10.138], [9.418, 9.768, 7.599], [0.958, 8.22, 12.079], [6.981, 5.49, 9.622], [2.576, 6.067, 11.859], [4.347, 5.22, 9.493], [3.86, 3.095, 8.125], [1.38, 1.75, 6.696], [6.755, 5.609, 5.244], [2.742, 3.498, 12.394], [4.596, 7.896, 9.425], [10.026, 8.776, 5.25], [5.055, 3.831, 5.985], [5.743, 4.034, 11.407], [9.002, 0.651, 9.53], [8.08, 2.36, 7.691], [4.959, 8.144, 11.007], [9.77, 4.078, 10.902], [8.749, 8.031, 11.982], [10.437, 7.407, 7.449], [7.079, 1.99, 12.779], [5.292, 5.45, 5.918], [2.692, 6.386, 6.268], [2.609, 0.882, 9.508], [8.342, 5.941, 8.877], [5.56, 6.66, 11.461], [9.544, 5.161, 9.69], [0.071, 2.704, 6.61], [8.96, 0.892, 5.633], [2.067, 4.262, 9.884], [2.371, 7.546, 12.497], [10.252, 2.523, 10.651], [10.095, 8.704, 11.436], [9.948, 10.167, 6.101], [8.339, 5.241, 7.436], [8.464, 3.611, 5.418], [7.703, 1.392, 8.929], [9.777, 10.35, 11.721], [3.601, 8.406, 11.887], [3.999, 1.464, 13.678], [4.161, 2.634, 6.603], [5.199, 0.071, 7.752], [8.218, 5.172, 5.818], [0.951, 0.298, 6.098], [2.693, 2.35, 5.931], [10.4, 7.28, 5.818], [2.547, 5.174, 7.362], [3.906, 0.121, 8.73], [10.325, 8.536, 9.846], [8.208, 7.57, 8.718], [5.4, 6.366, 7.284], [3.919, 6.022, 5.234], [6.625, 0.3, 8.459], [1.715, 1.569, 8.26], [3.194, 1.454, 10.935], [4.995, 1.237, 6.626], [9.597, 8.398, 8.449], [3.162, 4.442, 8.689], [3.12, 7.67, 7.162], [1.366, 6.71, 5.417], [5.626, 5.36, 10.474], [5.482, 2.707, 20.091], [1.84, 9.72, 23.761], [1.841, 6.223, 23.766], [0.037, 8.15, 18.099], [9.837, 4.509, 16.287], [1.838, 2.72, 23.762], [6.507, 9.773, 18.257], [8.368, 4.049, 17.663], [4.061, 1.184, 19.664], [0.359, 4.427, 18.204], [3.191, 6.01, 19.285], [5.525, 6.226, 20.188], [9.596, 7.915, 14.612], [4.245, 4.473, 21.752], [6.336, 2.483, 15.982], [9.495, 4.478, 21.751], [2.991, 7.971, 23.337], [7.992, 8.443, 17.507], [0.08, 9.763, 20.048], [9.498, 7.97, 21.752], [2.41, 1.011, 16.723], [2.987, 0.971, 23.334], [6.766, 0.973, 21.949], [1.385, 2.428, 18.109], [0.405, 9.721, 22.232], [5.656, 6.222, 22.236], [4.262, 7.788, 19.578], [9.231, 8.053, 19.598], [9.492, 0.977, 21.749], [1.52, 4.473, 21.947], [9.531, 9.725, 23.7], [9.529, 2.725, 23.702], [8.119, 2.759, 19.791], [9.533, 6.222, 23.708], [10.426, 0.942, 17.932], [6.214, 10.003, 16.184], [1.281, 9.823, 18.033], [9.373, 4.414, 19.618], [6.77, 4.474, 21.946], [2.244, 0.669, 19.255], [3.128, 3.073, 18.989], [5.098, 9.78, 19.96], [4.241, 0.972, 21.752], [7.092, 6.222, 23.765], [4.282, 9.723, 23.71], [8.354, 5.914, 15.77], [6.795, 2.676, 18.142], [8.237, 0.973, 23.334], [0.695, 6.16, 16.161], [4.282, 6.22, 23.705], [8.241, 7.972, 23.336], [1.525, 7.972, 21.946], [2.988, 4.47, 23.336], [7.089, 2.724, 23.763], [6.772, 7.971, 21.948], [5.652, 2.724, 22.236], [7.091, 9.721, 23.762], [9.204, 0.933, 19.61], [0.188, 2.629, 20.018], [5.653, 9.721, 22.237], [5.206, 1.096, 18.027], [7.965, 9.65, 19.829], [0.402, 2.723, 22.233], [7.806, 0.911, 18.05], [8.239, 4.473, 23.335], [1.516, 0.972, 21.945], [4.467, 4.526, 19.613], [0.404, 6.223, 22.236], [0.946, 9.447, 15.97], [8.022, 9.208, 15.583], [4.247, 7.978, 21.755], [4.279, 2.722, 23.704], [7.343, 2.985, 14.491], [8.774, 0.226, 14.621], [7.051, 6.216, 17.55], [4.534, 1.04, 15.77], [2.212, 7.522, 14.108], [9.115, 3.178, 14.904], [0.417, 1.169, 15.058], [7.985, 6.497, 13.634], [0.404, 4.705, 11.86], [6.862, 4.559, 13.979], [8.302, 6.212, 19.292], [7.028, 8.398, 14.08], [0.748, 7.777, 15.226], [0.809, 3.024, 16.222], [5.686, 4.46, 18.034], [5.537, 7.905, 18.092], [0.154, 6.26, 20.151], [7.539, 9.988, 12.552], [1.355, 6.446, 18.329], [5.999, 9.314, 11.29], [2.68, 8.44, 18.496]]}, "structure_after_r2SCAN": {"cell_angstrom": [10.5, 10.5, 29.0], "elements": "O Si O Si O O O Si Si Si Si O O O O O O O Si O O O O O O O O Si Si O O O Si Si Si Si O O O O O Si O Si Si O O Si O O O Si Si Si O O Si O O O O O O O O O O Si Si O O Si O O O O Hf O Hf O Hf O O O O O O O Hf O O O O Hf O Hf Hf Hf Hf Hf O O O O O O O O Hf Hf O O O O O O O O Hf Hf O O Hf O Hf O O Hf O Hf O Hf O O Hf O Hf O Hf Hf O Hf O O Ti O Ho Ho O O Ho Ho O O O O Ti O O O O Ho Ho O O", "tags": "111000110111011110001100110111010010110011110001111000000001000001000001122112111111121221121221221122221211112111222112122222222112112122121122111111111111111111111", "positions_angstrom": [[8.363, 4.014, 11.621], [2.901, 1.941, 12.452], [7.049, 2.294, 10.067], [8.991, 2.382, 6.338], [5.299, 9.043, 7.237], [9.316, 6.219, 5.252], [1.475, 1.396, 12.997], [10.318, 0.918, 10.495], [4.609, 7.704, 7.82], [2.003, 4.659, 11.462], [7.001, 3.093, 11.458], [1.242, 0.239, 10.133], [9.418, 9.768, 7.599], [0.974, 8.249, 12.076], [6.98, 5.492, 9.612], [2.572, 6.135, 11.74], [4.336, 5.243, 9.479], [3.86, 3.095, 8.125], [1.38, 1.75, 6.696], [6.755, 5.609, 5.244], [2.787, 3.592, 12.348], [4.596, 7.887, 9.411], [10.026, 8.776, 5.25], [5.055, 3.831, 5.985], [5.711, 4.048, 11.36], [8.989, 0.67, 9.573], [8.08, 2.36, 7.691], [4.995, 8.182, 10.966], [9.792, 4.087, 10.862], [8.744, 8.062, 11.825], [10.437, 7.407, 7.449], [7.068, 1.996, 12.665], [5.292, 5.45, 5.918], [2.692, 6.386, 6.268], [2.624, 0.897, 9.478], [8.342, 5.941, 8.877], [5.586, 6.696, 11.44], [9.569, 5.191, 9.669], [0.071, 2.704, 6.61], [8.96, 0.892, 5.633], [2.041, 4.276, 9.852], [2.422, 7.596, 12.421], [10.294, 2.543, 10.609], [10.129, 8.724, 11.387], [9.948, 10.167, 6.101], [8.339, 5.241, 7.436], [8.464, 3.611, 5.418], [7.699, 1.391, 8.917], [9.834, 10.361, 11.702], [3.63, 8.474, 11.812], [4.073, 1.516, 13.478], [4.161, 2.634, 6.603], [5.199, 0.071, 7.752], [8.218, 5.172, 5.818], [0.951, 0.298, 6.098], [2.693, 2.35, 5.931], [10.4, 7.28, 5.818], [2.547, 5.174, 7.362], [3.906, 0.121, 8.73], [10.391, 8.552, 9.804], [8.208, 7.57, 8.718], [5.4, 6.366, 7.284], [3.919, 6.022, 5.234], [6.625, 0.3, 8.459], [1.715, 1.569, 8.26], [3.224, 1.576, 10.826], [4.995, 1.237, 6.626], [9.597, 8.398, 8.449], [3.162, 4.442, 8.689], [3.12, 7.67, 7.162], [1.366, 6.71, 5.417], [5.615, 5.386, 10.454], [5.527, 2.824, 19.725], [1.884, 9.839, 23.393], [1.885, 6.341, 23.397], [0.095, 8.241, 17.719], [9.865, 4.612, 15.982], [1.882, 2.838, 23.394], [6.55, 9.888, 17.985], [8.39, 4.169, 17.358], [4.082, 1.303, 19.322], [0.397, 4.546, 17.868], [3.226, 6.124, 18.929], [5.57, 6.337, 19.811], [9.61, 7.981, 14.356], [4.289, 4.591, 21.384], [6.313, 2.563, 15.741], [9.538, 4.596, 21.382], [3.034, 8.089, 22.969], [8.059, 8.521, 17.289], [0.135, 9.872, 19.662], [9.542, 8.088, 21.384], [2.452, 1.107, 16.412], [3.031, 1.089, 22.966], [6.809, 1.091, 21.58], [1.432, 2.548, 17.774], [0.448, 9.839, 21.864], [5.699, 6.34, 21.868], [4.293, 7.897, 19.22], [9.273, 8.168, 19.219], [9.535, 1.095, 21.381], [1.564, 4.591, 21.579], [9.575, 9.843, 23.332], [9.573, 2.843, 23.333], [8.167, 2.868, 19.474], [9.576, 6.34, 23.339], [10.463, 1.065, 17.559], [6.282, 10.086, 15.917], [1.328, 9.936, 17.712], [9.411, 4.528, 19.273], [6.813, 4.592, 21.578], [2.269, 0.794, 18.928], [3.18, 3.182, 18.63], [5.134, 9.888, 19.625], [4.285, 1.09, 21.383], [7.136, 6.34, 23.396], [4.326, 9.842, 23.341], [8.348, 6.043, 15.513], [6.817, 2.789, 17.848], [8.28, 1.091, 22.965], [0.694, 6.249, 15.852], [4.326, 6.338, 23.337], [8.285, 8.09, 22.968], [1.568, 8.09, 21.578], [3.031, 4.588, 22.968], [7.132, 2.842, 23.395], [6.816, 8.089, 21.579], [5.695, 2.842, 21.867], [7.134, 9.839, 23.394], [9.253, 1.055, 19.255], [0.238, 2.747, 19.659], [5.696, 9.839, 21.868], [5.247, 1.171, 17.719], [8.017, 9.785, 19.528], [0.446, 2.841, 21.864], [7.843, 1.026, 17.725], [8.283, 4.591, 22.967], [1.56, 1.09, 21.577], [4.497, 4.646, 19.254], [0.448, 6.342, 21.868], [0.911, 9.603, 15.654], [8.09, 9.27, 15.365], [4.291, 8.096, 21.386], [4.322, 2.84, 23.336], [7.345, 3.08, 14.298], [8.809, 0.278, 14.393], [7.063, 6.316, 17.292], [4.585, 1.075, 15.52], [2.344, 7.572, 14.027], [9.127, 3.253, 14.654], [0.416, 1.263, 14.843], [7.934, 6.603, 13.43], [0.405, 4.725, 11.843], [6.861, 4.645, 13.762], [8.337, 6.317, 18.991], [7.047, 8.501, 13.871], [0.759, 7.893, 14.986], [0.859, 3.146, 15.897], [5.722, 4.574, 17.69], [5.581, 8.016, 17.755], [0.208, 6.385, 19.779], [7.583, 10.069, 12.396], [1.396, 6.546, 17.984], [6.029, 9.36, 11.186], [2.718, 8.542, 18.128]]}, "notes_on_the_results": {"known_limit": "Where our DFT code holds a lanthanide's 4f shell in the core, it uses pslibrary's PAW files with an added f projector. That projector was set by agreement with VASP, so a repeat in VASP isn't wholly independent. "}, "run_times": ["melt and quench of 2 cells with the learned potential PET-MAD, 64 runs (165 atoms): 2,099 to 6,058 s each on 4 vCPUs (AMD EPYC, Intel Xeon).", "r²SCAN relaxation in our DFT code, 128 runs (165 atoms): 140 to 911 s each on 16 vCPUs (AMD EPYC, Intel Xeon).", "HSE06 single point in our DFT code, 4 runs (165 atoms): 481 to 736 s each on 16 vCPUs (AMD EPYC)."]}